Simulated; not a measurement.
{"formula": "RbCdGaF6", "space_group": "Imma", "property": "spin–orbit splittings at the band edges", "method": {"name": "r²SCAN with spin–orbit coupling", "program": "dft", "known_error": "In our tests on 11 semiconductors with no atom heavier than tellurium, r²SCAN's split-off energies were typically 5% under the measured ones (in Carrier and Wei, arXiv:cond-mat/0403409), while its gaps are usually too narrow, and its spin splittings have had only one test against measurement (Sakano et al., arXiv:1205.3005)."}, "notes": ["The bands, and so the gap, were made self-consistent with spin–orbit coupling, with no atom moved.", "The crystal has an inversion, which with time reversal keeps every level twofold, so no band's spins are split.", "Coordinates of k are in the reciprocal axes of the conventional cell.", "The remaining notes are on the crystal's structure and ground state.", "The gap of a halide in r²SCAN is typically 25 to 35% too narrow, by our tests."], "structure": {"cell": {"a": 7.443, "b": 7.449, "c": 10.087}, "sites": [["Rb", "4e", 0, 0.25, 0.6517], ["Cd", "4c", 0.25, 0.25, 0.25], ["Ga", "4a", 0, 0, 0], ["F", "4e", 0, 0.25, 0.3572], ["F", "4e", 0, 0.25, 1.0299], ["F", "16j", 0.1774, -0.0123, 0.1315]], "relaxed_in": "r²SCAN", "starting_structure": "a calculated one from the Alexandria database"}, "values": {"r²SCAN_gap_without_the_coupling_eV": 4.97, "r²SCAN_gap_with_the_coupling_eV": 4.96, "valence_top_at": "near k = (0.01, 0.5, 0.46)", "conduction_bottom_at": "Γ", "valence_spin_splitting_meV": 0, "valence_spin_splitting_coefficient_α_eV_Å": 0, "conduction_spin_splitting_meV": 0, "conduction_spin_splitting_coefficient_α_eV_Å": 0}, "ground_state": {"method": "r²SCAN", "program": "dft", "energy_above_hull_meV_per_atom": 19, "magnetic_order": "none"}, "notes_on_the_results": {"notes": ["Without the coupling, neither edge is a threefold level that lies clear of the other bands, so no split-off energy is given."]}, "run_times": {"this_property": ["r²SCAN+SOC single point with band energies (18 atoms, 45 k-points, with a search for the band edges over many further k-points): 37 s on 16 vCPUs (Intel Xeon)."]}}